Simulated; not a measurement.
{"formula": "Fr2AgCoF6", "space_group": "Immm", "property": "altermagnetism and spin splitting", "method": {"name": "r²SCAN+U (U = 2.3 eV on Co)", "program": "dft", "known_error": "Its classing of a given order agreed with a second analysis for all 137 antiferromagnets in our tests, so it is as sure as the calculated order and structure."}, "notes": ["In the calculated order, spins are opposed in all of the Co–Co pairs at 6.27 Å and in none at 6.34 Å. The real crystal's pattern can be another.", "The values leave out spin–orbit coupling.", "The remaining notes are on the crystal's structure and ground state.", "Nearly all the compounds of Fr from which the hull is built are copies of like elements' compounds, so a missing competing phase is likelier than usual.", "In our tests on five chlorides and bromides, the gap in r²SCAN with a U was up to 1.5 eV too narrow. We have tested no fluoride, whose gap may be several eV too narrow.", "r²SCAN+U can choose the wrong magnetic order, or give one to a crystal that really has none.", "With a U, an order of the d orbitals can distort a crystal far more than it really does."], "structure": {"cell": {"a": 6.341, "b": 6.371, "c": 8.741}, "sites": [["Fr", "4i", 0, 0, 0.2516], ["Ag", "2b", 0, 0.5, 0.5], ["Co", "2d", 0.5, 0, 0.5], ["F", "4j", 0.5, 0, 0.2731], ["F", "8n", 0.2113, 0.2832, 0]], "relaxed_in": "r²SCAN+U (U = 2.3 eV on Co)", "starting_structure": "a guess, made by putting other elements into another crystal's structure, with its cell estimated from like compounds, by learned potentials and a fit to DFT's volumes"}, "values": {"is_altermagnet": false, "largest_spin_moment_within_a_sphere_μB": 3.12}, "ground_state": {"method": "r²SCAN+U", "program": "dft", "energy_above_hull_meV_per_atom": 0, "magnetic_order": "antiferromagnetic"}, "notes_on_the_results": {"notes": ["It isn't an altermagnet, since a translation takes one spin's atoms to the other's, which makes the two spins' bands the same at every k-point. None of the orders that were searched is one.", "The remaining notes are on the crystal's structure and ground state.", "The crystal's structure is within 0.1 Å of space group I4/mmm.", "The crystal's relaxation began in space group Fm-3m with 10 atoms in the primitive cell, and didn't keep that symmetry."]}}